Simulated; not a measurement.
{"formula": "Mg30ZnVO32", "space_group": "P4/mmm", "property": "Bader charges", "method": {"name": "r²SCAN+U (U = 1 eV on V), with Bader's analysis of the density", "program": "our DFT code", "known_error": "In our tests on over 100 crystals, our DFT code's and VASP's mean charges of an element differed by 0.01 e in the median, and by about 0.3 e at most, in perchlorates, where our DFT code's match a calculation with all the electrons."}, "notes": ["Sites are numbered by element in the order of the structure's list, and are given only where an element's atoms differ by 0.05 e or more.", "A Bader charge is not an oxidation state: in a salt it's usually smaller, and in an alloy it also counts how the atoms share the space.", "Our own script averages the atoms' charges, and gives any maximum of the density on a bond between two like atoms of a non-metal or metalloid to those atoms.", "The remaining notes are on the crystal's structure and ground state.", "In our tests on oxides, the gap in r²SCAN with a U missed measured ones by 0.5 eV on average, and was about as often too wide as too narrow.", "r²SCAN+U can choose the wrong magnetic order, or give one to a crystal that really has none."], "caution": "The crystal's structure or ground state is in some doubt; see the notes after the results.", "values": {"mean_charges_e": {"Mg": 1.74, "Zn": 1.3, "V": 1.44, "O": -1.72}, "charges_of_unlike_sites_e": {"O1": -1.67, "O2": -1.7, "O3": -1.74, "O4": -1.74, "O5": -1.67, "O6": -1.74, "O7": -1.7, "O8": -1.74}, "mean_basin_volumes_Å3": {"Mg": 4.5, "Zn": 8.5, "V": 9.4, "O": 13.9}}, "structure": {"cell": {"a": 8.423, "c": 8.423}, "sites": [["Mg", "1a", 0, 0, 0], ["Mg", "1c", 0.5, 0.5, 0], ["Mg", "2e", 0, 0.5, 0.5], ["Mg", "2f", 0, 0.5, 0], ["Mg", "4j", 0.2499, 0.2499, 0], ["Mg", "4k", 0.2495, 0.2495, 0.5], ["Mg", "8s", 0.2499, 0, 0.25], ["Mg", "8t", 0.2495, 0.5, 0.2496], ["Zn", "1b", 0, 0, 0.5], ["V", "1d", 0.5, 0.5, 0.5], ["O", "2g", 0, 0, 0.247], ["O", "2h", 0.5, 0.5, 0.2455], ["O", "4i", 0, 0.5, 0.2494], ["O", "4l", 0.25, 0, 0], ["O", "4m", 0.2523, 0, 0.5], ["O", "4n", 0.2496, 0.5, 0], ["O", "4o", 0.2456, 0.5, 0.5], ["O", "8r", 0.25, 0.25, 0.2504]], "relaxed_in": "r²SCAN+U (U = 1 eV on V)", "starting_structure": "a calculated one from the Materials Project"}, "ground_state": {"method": "r²SCAN+U", "program": "our DFT code", "energy_above_hull_meV_per_atom": 13, "magnetic_order": "ferromagnetic", "kind_of_order_is_decided_in_this_method": false}, "notes_on_the_results": {"notes": ["The remaining notes are on the crystal's structure and ground state.", "The magnetic order is undecided, since the lowest states are too close to rank with confidence. The spins lie 8.4 Å or more apart and hardly couple, so they would be paramagnetic at all but the lowest temperatures."]}, "run_times": {"this_property": ["Our DFT code, r²SCAN+U single point with Bader charges (64 atoms, 150 k-points, spin-polarised): 2.5 min on 16 vCPUs (Intel Xeon)."]}}